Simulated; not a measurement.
{"formula": "Al3BN4", "space_group": "Cm", "property": "dielectric response", "method": {"name": "r²SCAN perturbation theory, at 0 K", "program": "dft", "known_error": "In our tests against measurements, in r²SCAN, electronic permittivities of main-group and closed-shell compounds were typically 4% too high (65 crystals)."}, "notes": ["The indices and the reflectance, at normal incidence, hold well below the gap and above the vibrations, and the polarisability is by Clausius and Mossotti's relation. A single permittivity is a mean over directions, and the single index and the reflectance follow from the mean electronic permittivity. The principal indices are listed lowest first, and the birefringence is their spread.", "Tensors have x along a and y in the plane of a and b, and a Born tensor is that of the atom at its site's listed position, with a row for each direction of the field. An element's sites are numbered in the structure's order.", "The listed frequencies are harmonic, at Γ and transverse, with each degenerate set given once, and a negative one is imaginary. Stability away from Γ wasn't calculated.", "The remaining notes are on the crystal's structure and ground state.", "The gap in r²SCAN is typically 20 to 30% too narrow, by our tests."], "structure": {"cell": {"a": 10.835, "b": 2.993, "c": 5.17, "beta": 117.64}, "sites": [["Al", "2a", 0, 0, 0], ["Al", "2a", 0.2391, 0, 0.5791], ["Al", "2a", 0.4838, 0, 0.4781], ["B", "2a", 0.7332, 0, 0.0493], ["N", "2a", 0.0495, 0, 0.3857], ["N", "2a", 0.2869, 0, 0.2625], ["N", "2a", 0.5668, 0, 0.8904], ["N", "2a", 0.7998, 0, 0.8281]], "relaxed_in": "r²SCAN", "starting_structure": "an ordered model of a disordered alloy, made by putting other elements into a structure from the Materials Project or the Crystallography Open Database and relaxing it with the learned potential PET-OMat"}, "values": {"static_permittivity": null, "electronic_permittivity": 4.46, "ionic_permittivity": null, "refractive_index": 2.11, "principal_refractive_indices": [2.094, 2.116, 2.128], "birefringence": 0.034, "reflectance_below_the_gap": 0.128, "electronic_polarisability_Å3_per_formula_unit": 9.5, "static_permittivity_tensor": null, "electronic_permittivity_tensor": [[4.43, 0, 0.07], [0, 4.48, 0], [0.07, 0, 4.48]], "born_charges_e": [{"site": "Al1", "mean": 2.62, "tensor": [[2.92, 0, 0.04], [0, 2.48, 0], [0.03, 0, 2.47]]}, {"site": "Al2", "mean": 2.55, "tensor": [[2.5, 0, 0.02], [0, 2.44, 0], [-0.08, 0, 2.73]]}, {"site": "Al3", "mean": 2.56, "tensor": [[2.52, 0, 0.2], [0, 2.52, 0], [0.25, 0, 2.64]]}, {"site": "B", "mean": 2.4, "tensor": [[2.49, 0, -0.09], [0, 2.54, 0], [-0.03, 0, 2.16]]}, {"site": "N1", "mean": -2.53, "tensor": [[-2.55, 0, -0.04], [0, -2.52, 0], [-0.06, 0, -2.5]]}, {"site": "N2", "mean": -2.53, "tensor": [[-2.2, 0, -0.12], [0, -2.94, 0], [-0.08, 0, -2.44]]}, {"site": "N3", "mean": -2.54, "tensor": [[-2.91, 0, -0.31], [0, -2.24, 0], [-0.41, 0, -2.47]]}, {"site": "N4", "mean": -2.54, "tensor": [[-2.77, 0, 0.3], [0, -2.27, 0], [0.37, 0, -2.59]]}], "infrared_active_frequencies_cm-1": [-141, 252, 255, 313, 321, 359, 434, 585, 589, 626, 671, 691, 695, 718, 751, 769, 799, 804, 814, 841, 849], "permittivity_that_each_adds": null, "other_optical_frequencies_cm-1": [], "highest_polar_longitudinal_frequency_cm-1": 1022}, "ground_state": {"method": "r²SCAN", "program": "dft", "energy_above_hull_meV_per_atom": 259, "magnetic_order": "none"}, "notes_on_the_results": {"notes": ["The static permittivity is too unsure to count as a result. A vibration at Γ is imaginary, at 141i cm⁻¹, so in r²SCAN the crystal would distort, unless zero-point motion or heat holds it. The ions' response holds only at a minimum. Moving the atoms along the vibration at 141i cm⁻¹ would lower the space group to P1. From the electrons and the real vibrations alone, the static permittivity would be 7.30 along b, and from 8.66 to 9.48 in the plane of a and c, with a mean of 8.48.", "The lowest optical vibration's kinetic energy is 55% N and 41% B, and the highest one's 67% N and 27% B.", "By site, the lowest vibration's kinetic energy is 52% N2 and 41% B."]}, "run_times": {"this_property": ["r²SCAN DFPT Γ-point phonons, permittivity and Born charges with their ground state (8 atoms, 135 k-points, 135-point k-mesh for the density and further k-points of its own for the field's response): 9 s on 16 vCPUs (Intel Xeon)."]}}